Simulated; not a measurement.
{"material": "PdS₂ on WS₂", "family": "stacked monolayers of transition-metal dichalcogenides", "design": {"first": "WS2", "second": "PdS2"}, "what": "The band offsets of one monolayer on another. The barrier for an electron is the second sheet's conduction edge less the first's, and for a hole the first's valence edge less the second's. Where a sheet's two faces are of different elements, the one named last faces the other sheet. A polar sheet's free structure may be given either way up. No sheet's stability was tested. Structures are Cartesian, in Å.", "method": "Each free sheet is relaxed in r²SCAN+rVV10 within its structure type, after a rough relaxation in PBEsol. Its band edges against the vacuum are HSE06's, with r²SCAN's shift by spin–orbit coupling. A slightly strained common cell, relaxed in r²SCAN+rVV10, adds the dipole that joining makes. It stands for a twisted or incommensurate stack, on which the spacing and binding depend. The sheets' mixing of states and screening of each other are left out, as are excitons, and an alloy is one ordered cell. All is in VASP, without spin polarisation.", "check_against_measurements": {"summary": "Five measured barriers for electrons, all between dichalcogenides of Mo, W or Pt, were missed by 0.07 eV on average, and the difference between two that share a sheet by 0.13 eV, against 0.29 for predicting no change. Three are differences of excitons' energies that neglect their binding, so are probably too small (Baranowski 2017, Catanzaro 2023, Zhao 2024), one is converted from a valence offset (Li 2021, with Goryca 2019's gaps), and the only one from tunnelling spectra was missed by 0.26 eV (Zhang 2025). No polar sheet, no sheet of Zr, Hf or Pd, and no gap or binding energy was checked.", "properties": {"barrier for electrons": {"bar": "missed, with only five measured junctions and four independent changes, where it asks for six of each (their error in a change was 0.13 eV, against 0.29 for predicting none)", "least_change_taken_as_resolved": "0.3 eV"}}, "failed": {"barrier for holes": "an error in a change of 1.12 eV, against a bar of 0.35 and 1.07 for predicting no change, mostly through three doubtful measurements among nine"}}, "caution": "Some of these results are doubtful; see the notes after them.", "first": {"name": "WS2", "formula": "WS2", "structure_type": "trigonal prisms, like MoS₂", "edges_against_the_facing_vacuum_eV": {"r2SCAN": {"valence": -5.894, "conduction": -3.929}, "HSE06": {"valence": -6.093, "conduction": -3.777}, "HSE06_with_spin_orbit_shift": {"valence": -5.878, "conduction": -3.834}}, "edges_in_this_cell's_zone": ["K", "K"], "gap_eV": 2.044, "least_direct_gap_eV": 2.044, "vacuum_rise_from_far_to_facing_side_eV": -0.0, "before_relaxing": {"symbols": ["S", "W", "S"], "cell": [[3.1702, 0.0, 0.0], [-1.5851, 2.745474, 0.0], [0.0, 0.0, 17.166287]], "positions": [[0.0, 1.830316, 7.0], [0.0, 0.0, 8.583144], [0.0, 1.830316, 10.166287]]}, "relaxed": {"symbols": ["S", "W", "S"], "cell": [[3.173337, 0.0, 0.0], [-1.586668, 2.74819, 0.0], [0.0, 0.0, 17.126216]], "positions": [[-0.0, 1.832127, 7.0], [-0.0, 0.0, 8.563108], [-0.0, 1.832127, 10.126216]]}}, "second": {"name": "PdS2", "formula": "PdS2", "structure_type": "pentagons, like PdSe₂", "edges_against_the_facing_vacuum_eV": {"r2SCAN": {"valence": -5.717, "conduction": -4.298}, "HSE06": {"valence": -6.219, "conduction": -3.982}, "HSE06_with_spin_orbit_shift": {"valence": -6.212, "conduction": -3.998}}, "edges_in_this_cell's_zone": ["0.41 Å⁻¹ from Γ", "0.81 Å⁻¹ from Γ"], "gap_eV": 2.214, "least_direct_gap_eV": 2.674, "vacuum_rise_from_far_to_facing_side_eV": -0.0, "before_relaxing": {"symbols": ["Pd", "Pd", "S", "S", "S", "S"], "cell": [[5.4168, 0.0, 0.0], [0.0, 5.5388, 0.0], [0.0, 0.0, 15.3176]], "positions": [[0.0, 0.0, 7.6588], [2.7084, 2.7694, 7.6588], [2.112552, -0.636962, 7.0], [-2.112552, 0.636962, 8.3176], [0.595848, 2.132438, 7.0], [-0.595848, -2.132438, 8.3176]]}, "relaxed": {"symbols": ["Pd", "Pd", "S", "S", "S", "S"], "cell": [[5.40475, 0.0, 0.0], [0.0, 5.522563, 0.0], [0.0, 0.0, 15.2937]], "positions": [[0.0, 0.0, 7.64685], [2.702375, 2.761282, 7.64685], [2.150235, 4.914822, 7.0], [3.254515, 0.607741, 8.2937], [0.55214, 2.15354, 7.0], [4.85261, 3.369023, 8.2937]]}}, "alignment": "type II, with electrons in PdS₂ and holes in WS₂, 1.85 eV apart", "barriers_from_first_into_second_eV": {"electron": -0.19, "hole": 0.36}, "stack": {"principal_strains": [[0.0309, -0.016], [0.0168, -0.0283]], "spacing_A": 3.243, "rigid_binding_meV_per_A2": 16.58, "rise_of_second_sheet_by_the_dipole_eV": -0.026, "before_relaxing": {"symbols": ["S", "W", "S", "S", "W", "S", "S", "W", "S", "S", "W", "S", "S", "W", "S", "S", "W", "S", "S", "W", "S", "S", "W", "S", "S", "W", "S", "S", "W", "S", "S", "W", "S", "S", "W", "S", "S", "W", "S", "S", "W", "S", "S", "W", "S", "S", "W", "S", "S", "W", "S", "S", "W", "S", "S", "W", "S", "S", "W", "S", "Pd", "Pd", "S", "S", "S", "S", "Pd", "Pd", "S", "S", "S", "S", "Pd", "Pd", "S", "S", "S", "S", "Pd", "Pd", "S", "S", "S", "S", "Pd", "Pd", "S", "S", "S", "S", "Pd", "Pd", "S", "S", "S", "S"], "cell": [[11.795229, 0.0, 0.0], [-4.501746, 15.001006, 0.0], [0.0, 0.0, 21.821916]], "positions": [[6.805521, 0.250016, 7.0], [8.621334, 0.75005, 8.563108], [6.805521, 0.250016, 10.126216], [5.905172, 3.250218, 7.0], [7.720985, 3.750251, 8.563108], [5.905172, 3.250218, 10.126216], [3.631626, 1.000067, 7.0], [5.44744, 1.500101, 8.563108], [3.631626, 1.000067, 10.126216], [5.004822, 6.250419, 7.0], [6.820636, 6.750453, 8.563108], [5.004822, 6.250419, 10.126216], [2.731277, 4.000268, 7.0], [4.54709, 4.500302, 8.563108], [2.731277, 4.000268, 10.126216], [0.457732, 1.750117, 7.0], [2.273545, 2.250151, 8.563108], [0.457732, 1.750117, 10.126216], [5.477669, 14.500972, 7.0], [0.0, 0.0, 8.563108], [5.477669, 14.500972, 10.126216], [4.104473, 9.25062, 7.0], [5.920286, 9.750654, 8.563108], [4.104473, 9.25062, 10.126216], [1.830928, 7.000469, 7.0], [3.646741, 7.500503, 8.563108], [1.830928, 7.000469, 10.126216], [-0.442618, 4.750318, 7.0], [1.373196, 5.250352, 8.563108], [-0.442618, 4.750318, 10.126216], [9.079066, 2.500167, 7.0], [-0.900349, 3.000201, 8.563108], [9.079066, 2.500167, 10.126216], [3.204124, 12.250821, 7.0], [5.019937, 12.750855, 8.563108], [3.204124, 12.250821, 10.126216], [0.930578, 10.00067, 7.0], [2.746392, 10.500704, 8.563108], [0.930578, 10.00067, 10.126216], [-1.342967, 7.750519, 7.0], [0.472847, 8.250553, 8.563108], [-1.342967, 7.750519, 10.126216], [8.178717, 5.500368, 7.0], [-1.800699, 6.000402, 8.563108], [8.178717, 5.500368, 10.126216], [0.030229, 13.000871, 7.0], [1.846043, 13.500905, 8.563108], [0.030229, 13.000871, 10.126216], [-2.243316, 10.75072, 7.0], [-0.427503, 11.250754, 8.563108], [-2.243316, 10.75072, 10.126216], [7.278368, 8.50057, 7.0], [-2.701048, 9.000603, 8.563108], [7.278368, 8.50057, 10.126216], [-3.143665, 13.750922, 7.0], [-1.327852, 14.250956, 8.563108], [-3.143665, 13.750922, 10.126216], [6.378018, 11.500771, 7.0], [-3.601397, 12.000805, 8.563108], [6.378018, 11.500771, 10.126216], [-1.940873, 7.670503, 14.175066], [1.615724, 8.920587, 14.175066], [2.085454, 11.125896, 14.821916], [1.145994, 6.715278, 13.528216], [-0.514526, 9.364986, 14.821916], [3.745975, 8.476188, 13.528216], [0.490288, 12.670838, 14.175066], [4.046885, 13.920922, 14.175066], [9.018361, 1.125225, 14.821916], [3.577155, 11.715613, 13.528216], [1.916635, 14.365321, 14.821916], [6.177135, 13.476523, 13.528216], [0.31, 0.17, 14.175066], [3.866598, 1.420084, 14.175066], [4.336328, 3.625393, 14.821916], [-1.104879, 14.215781, 13.528216], [1.736347, 1.864483, 14.821916], [5.996848, 0.975685, 13.528216], [2.741161, 5.170335, 14.175066], [6.297758, 6.42042, 14.175066], [6.767488, 8.625728, 14.821916], [5.828028, 4.21511, 13.528216], [4.167508, 6.864818, 14.821916], [8.428009, 5.97602, 13.528216], [5.172322, 10.170671, 14.175066], [-3.06631, 11.420755, 14.175066], [-2.59658, 13.626063, 14.821916], [8.259189, 9.215445, 13.528216], [6.598669, 11.865153, 14.821916], [-0.936059, 10.976355, 13.528216], [7.423195, 2.670168, 14.175066], [-0.815436, 3.920252, 14.175066], [-0.345706, 6.12556, 14.821916], [10.510062, 1.714942, 13.528216], [8.849542, 4.364651, 14.821916], [1.314814, 3.475852, 13.528216]]}, "relaxed": {"symbols": ["S", "W", "S", "S", "W", "S", "S", "W", "S", "S", "W", "S", "S", "W", "S", "S", "W", "S", "S", "W", "S", "S", "W", "S", "S", "W", "S", "S", "W", "S", "S", "W", "S", "S", "W", "S", "S", "W", "S", "S", "W", "S", "S", "W", "S", "S", "W", "S", "S", "W", "S", "S", "W", "S", "S", "W", "S", "S", "W", "S", "Pd", "Pd", "S", "S", "S", "S", "Pd", "Pd", "S", "S", "S", "S", "Pd", "Pd", "S", "S", "S", "S", "Pd", "Pd", "S", "S", "S", "S", "Pd", "Pd", "S", "S", "S", "S", "Pd", "Pd", "S", "S", "S", "S"], "cell": [[11.795229, 0.0, 0.0], [-4.501746, 15.001006, 0.0], [0.0, 0.0, 21.703164]], "positions": [[6.809293, 0.253281, 7.0], [8.616378, 0.744204, 8.556763], [6.816189, 0.246765, 10.106991], [5.902728, 3.250753, 7.001695], [7.713042, 3.739849, 8.550448], [5.911623, 3.244419, 10.108212], [3.630471, 1.001931, 7.013216], [5.442581, 1.488383, 8.558346], [3.637776, 1.004663, 10.124944], [5.004747, 6.251918, 7.00395], [6.809829, 6.741593, 8.554309], [5.006545, 6.253948, 10.123668], [2.732493, 4.002895, 7.012022], [4.542385, 4.492847, 8.562172], [2.742385, 4.006992, 10.12178], [0.459894, 1.754568, 7.015637], [2.267795, 2.243795, 8.570649], [0.459946, 1.750446, 10.127236], [5.483768, 14.505016, 7.008237], [-0.005594, -0.00746, 8.567908], [5.476517, 14.509687, 10.119487], [4.106495, 9.256291, 7.003466], [5.914129, 9.744729, 8.559081], [4.106685, 9.263372, 10.108398], [1.832234, 7.00428, 7.010066], [3.644436, 7.495493, 8.559256], [1.846273, 7.009956, 10.112753], [-0.437773, 4.753318, 7.016442], [1.369571, 5.244602, 8.569551], [-0.441045, 4.755447, 10.131069], [9.087249, 2.503981, 7.004205], [-0.907767, 2.993629, 8.572337], [9.070531, 2.506291, 10.118767], [3.209631, 12.255691, 7.002508], [5.016037, 12.745299, 8.562967], [3.204748, 12.262471, 10.102904], [0.929061, 10.00258, 7.010028], [2.738145, 10.496753, 8.557927], [0.935669, 10.003621, 10.127226], [-1.339691, 7.753566, 7.013924], [0.467539, 8.24452, 8.568358], [-1.341921, 7.752792, 10.129143], [8.183969, 5.50459, 7.001214], [9.988055, 5.993018, 8.567215], [8.171238, 5.498081, 10.099278], [0.025563, 13.002819, 7.010707], [1.83919, 13.49422, 8.553087], [0.03635, 13.002617, 10.122094], [-2.241628, 10.753896, 7.012603], [-0.433875, 11.241776, 8.568578], [-2.247054, 10.754179, 10.118688], [7.283042, 8.504916, 7.006005], [9.085694, 8.991559, 8.567519], [7.272662, 8.495626, 10.113982], [-3.140607, 13.75435, 7.012533], [-1.336215, 14.243458, 8.571187], [-3.144953, 13.751982, 10.128272], [6.381682, 11.505454, 7.0079], [8.185038, 11.993946, 8.565724], [6.379169, 11.498992, 10.124658], [-1.931755, 7.675571, 14.018119], [1.615761, 8.918527, 14.004368], [2.08334, 11.108342, 14.691651], [1.128667, 6.721738, 13.364128], [-0.53172, 9.383829, 14.692692], [3.773771, 8.443771, 13.350653], [0.497934, 12.671318, 14.008295], [4.045505, 13.924436, 14.005546], [9.021632, 1.114707, 14.668599], [3.574999, 11.719285, 13.383442], [1.894449, 14.384895, 14.690049], [6.203745, 13.451045, 13.343448], [0.314174, 0.169827, 14.00415], [3.862787, 1.426055, 14.011783], [4.33373, 3.615063, 14.686783], [-1.109175, 14.227846, 13.360912], [1.708926, 1.880891, 14.68973], [6.014779, 0.965458, 13.358241], [2.742275, 5.169228, 14.00789], [6.296801, 6.427403, 14.016403], [6.773019, 8.617308, 14.673913], [5.822775, 4.237821, 13.376254], [4.140785, 6.879544, 14.702031], [8.458783, 5.964022, 13.380357], [5.177459, 10.168358, 14.011164], [-3.062321, 11.427802, 14.012067], [-2.59371, 13.615519, 14.679058], [8.267604, 9.236524, 13.368501], [6.576946, 11.882572, 14.693547], [-0.903891, 10.958043, 13.350004], [7.425661, 2.674976, 14.007622], [-0.817062, 3.922512, 14.007327], [-0.345551, 6.110814, 14.695468], [10.511281, 1.725102, 13.352717], [8.828736, 4.376816, 14.703164], [1.338438, 3.455302, 13.346522]]}}, "notes_on_the_results": {"warnings": ["One barrier is too near zero for this method to settle the type of alignment."]}, "run_times": ["r²SCAN+rVV10 relaxation of a free sheet in VASP, on 10×10 k-points (3 atoms): 177 s on 16 vCPUs (AMD EPYC).", "r²SCAN and HSE06 bands of a free sheet in VASP, on 18×18 k-points (3 atoms): 328 s on 16 vCPUs (AMD EPYC).", "r²SCAN bands of a free sheet with spin–orbit coupling in VASP, on 36×36 k-points (3 atoms): 400 s on 16 vCPUs (AMD EPYC).", "r²SCAN+rVV10 relaxation of a free sheet in VASP, on 6×6 k-points (6 atoms): 737 s on 16 vCPUs (Intel Xeon).", "r²SCAN and HSE06 bands of a free sheet in VASP, on 10×8 k-points (6 atoms): 448 s on 16 vCPUs (Intel Xeon).", "r²SCAN bands of a free sheet with spin–orbit coupling in VASP, on 20×16 k-points (6 atoms): 824 s on 16 vCPUs (Intel Xeon).", "r²SCAN+rVV10 search for the stack's spacing in VASP, on 2×2 k-points (96 atoms): 2,207 s on 60 vCPUs (Intel Xeon).", "r²SCAN+rVV10 relaxation of the stack in VASP, on 2×2 k-points (96 atoms): 3,558 s on 60 vCPUs (AMD EPYC).", "r²SCAN+rVV10 energy and dipole of the stack in VASP, on 2×2 k-points (96 atoms): 742 s on 60 vCPUs (Intel Xeon).", "r²SCAN+rVV10 energy and dipole of the stack's lower sheet in VASP, on 2×2 k-points (60 atoms): 733 s on 60 vCPUs (AMD EPYC).", "r²SCAN+rVV10 energy and dipole of the stack's upper sheet in VASP, on 2×2 k-points (36 atoms): 424 s on 60 vCPUs (AMD EPYC)."]}